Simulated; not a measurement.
{"material": "amorphous Si₈₀Zr₂₀ oxide", "nominal_atomic_percent": {"O": 66.67, "Si": 26.67, "Zr": 6.67}, "how_its_cells_were_made": "The learned potential PET-MAD-S 1.6 cooled 6 melts of about 102 atoms (starting temperature 4100 to 4500 K) at 90 to 99 K/ps, with its pressure corrected to DFT's, to 45% of their starting temperature, and then to 300 K in a few ps. VASP, in r²SCAN+rVV10 without spin, then relaxed each glass's atoms and volume at 0 K. Springs kept the hot anions from pairing. So fast a quench leaves more disorder than a real glass has, and the composition may really crystallise or unmix.", "cell": "Number 2 of 6. One cell's values scatter about the glass's.", "atoms_in_the_cell": {"O": 68, "Si": 27, "Zr": 7}, "structure": {"method": "A learned potential's quench, last relaxed in r²SCAN+rVV10 by our DFT code.", "cubic_cell_side_angstrom": 11.48, "positions_angstrom": {"O": [[6.89, 3.35, 0.74], [7.46, 5.89, 0.61], [4.89, 9.64, 2.06], [5.29, 5.32, 7.48], [5.03, 0.85, 1.81], [2.84, 3.22, 9.49], [5.81, 2.66, 5.6], [2.1, 1.26, 2.19], [8.61, 8.08, 11.35], [1.63, 10.28, 2.84], [11.19, 2.4, 2.58], [5.18, 1.09, 7.83], [2.18, 5.68, 8.02], [10.0, 7.34, 1.96], [6.74, 0.24, 5.89], [8.64, 7.67, 4.25], [6.71, 1.91, 3.18], [9.38, 8.76, 8.58], [8.47, 4.15, 10.24], [9.72, 10.02, 1.42], [6.75, 8.13, 8.73], [3.21, 10.89, 0.66], [1.89, 3.76, 2.8], [4.25, 2.87, 3.23], [10.77, 2.22, 5.84], [2.46, 9.62, 7.53], [10.12, 1.5, 8.58], [0.79, 11.26, 6.12], [0.42, 10.88, 8.74], [7.48, 2.26, 7.51], [9.39, 4.06, 1.24], [10.2, 11.41, 10.61], [4.7, 0.34, 4.29], [4.28, 7.24, 9.49], [11.19, 8.21, 4.07], [7.84, 9.08, 6.52], [5.1, 7.47, 3.39], [11.45, 8.94, 6.93], [8.37, 4.36, 5.84], [7.15, 8.2, 2.0], [4.74, 1.59, 10.61], [10.39, 5.64, 3.93], [0.39, 4.05, 8.89], [5.96, 7.97, 11.22], [3.98, 5.32, 2.4], [6.74, 6.83, 5.87], [4.89, 9.82, 9.54], [1.48, 2.05, 7.4], [0.65, 11.27, 0.67], [9.45, 7.08, 6.59], [3.42, 3.33, 0.68], [0.81, 1.64, 9.95], [9.03, 3.15, 3.68], [11.25, 6.72, 8.45], [7.46, 1.36, 10.34], [6.45, 5.1, 3.36], [1.48, 1.81, 4.62], [4.68, 10.06, 6.16], [11.11, 8.89, 11.36], [4.54, 5.62, 5.03], [7.45, 10.68, 8.67], [6.39, 9.7, 4.13], [0.06, 4.98, 6.49], [6.08, 11.01, 0.13], [4.26, 7.61, 6.75], [4.92, 4.3, 10.25], [8.91, 1.5, 1.52], [2.56, 8.78, 5.12]], "Si": [[10.04, 7.15, 3.57], [4.04, 3.02, 10.68], [10.81, 10.47, 0.28], [9.84, 8.45, 0.83], [7.84, 9.22, 8.17], [11.11, 0.63, 9.47], [5.93, 8.75, 2.9], [4.78, 10.88, 1.07], [1.37, 2.75, 8.91], [5.14, 1.54, 3.31], [6.24, 1.58, 6.72], [8.06, 4.41, 0.31], [3.41, 3.82, 2.21], [5.45, 8.32, 9.72], [9.64, 2.77, 2.21], [5.04, 5.87, 3.5], [0.72, 1.55, 6.04], [5.24, 6.38, 6.28], [7.26, 7.48, 0.53], [10.38, 7.85, 7.68], [8.13, 7.66, 5.79], [1.24, 2.31, 3.07], [1.95, 11.26, 1.59], [0.61, 5.39, 7.94], [0.94, 10.17, 7.44], [3.52, 8.99, 6.42], [5.68, 10.78, 5.13]], "Zr": [[7.15, 3.61, 4.44], [3.96, 5.42, 8.9], [10.2, 4.16, 5.28], [7.03, 1.42, 0.9], [5.81, 0.11, 9.49], [0.94, 9.59, 4.5], [8.49, 2.5, 9.12]]}}, "density": {"method": "The volume that VASP's r²SCAN+rVV10 gave after the learned potential's quench.", "known_error": "It was 4% from the measured density (root mean square) in 45 oxide glasses and dense films.", "g_per_cm3": 2.73}, "thermal_conductivity": {"method": "Calculated by the harmonic theory of Allen and Feldman, in r²SCAN+rVV10 without spin, by our plane-wave PAW DFT code. That relaxed the cell's atoms again at its volume, to 0.003 eV/Å, and found its force constants by perturbation theory, at 500 eV and Γ. They were interpolated to 4×4×4 wavevectors, with the long-ranged forces of the Born charges. A mode's diffusivity sums its couplings to the others by the heat flux, and we gave that sum's delta function a Gaussian's standard deviation of 1.4 meV, which is four spacings of the lower half of the modes. The modes have Bose–Einstein statistics, and the structure is frozen at every temperature. Anharmonicity, the long free paths of sound waves, any electrons' heat and a film's interfaces are left out.", "known_error": "It usually reads low, and it failed its check on films. For about 55 bulk oxide glasses at room temperature, it gave a median 0.8 of the measured value, and 0.65 to 1.1 for eight in ten. About a quarter of those were measured as diffusivities, which we multiplied by our own heat capacities. For 19 oxide and nitride films the median was 0.8 too, but that range was 0.5 to 1.6, and it predicted the changes between one laboratory's films no better than assuming none. In–Zn and In–Ga–Zn oxides read 0.45 to 0.75, and no oxide of Hf or Zr could be checked. Other temperatures are nearly unchecked, and the cold values can be much lower still, as Si₃N₄'s was at 100 K.", "at_300_k_w_per_m_k": 0.74, "along_x_y_and_z_at_300_k_w_per_m_k": [0.723, 0.792, 0.707], "by_temperature_w_per_m_k": {"100 K": 0.398, "150 K": 0.53, "200 K": 0.622, "250 K": 0.689, "300 K": 0.74, "400 K": 0.814, "500 K": 0.861, "600 K": 0.892}}, "dielectric_response": {"method": "Perturbation theory in r²SCAN+rVV10 by our DFT code, on a shifted 2×2×2 mesh, with the ions' part from the harmonic modes at Γ. One soft mode can dominate that part in a cell.", "known_error": "These weren't themselves checked against measurements. In 356 oxide cells both constants were a median 2% above those of a method in VASP, whose static constant erred by about 25% against measured oxides. That one was 1.6 to 1.8 times too high for five of nine films with much La or Zr, and only 0.4 to 0.6 of the four highest measured constants, those of Nb₂O₅, SrTa₂O₆, LaLuO₃ and a bismuth borate.", "electronic_dielectric_constant": 2.48, "static_dielectric_constant": 5.49, "mean_born_charges_e": {"O": -1.76, "Si": 3.33, "Zr": 4.2}}, "run_times": ["r²SCAN+rVV10 relaxation, perturbation theory with a field and Allen–Feldman sums in our DFT code (102 atoms): 488 s on 16 vCPUs (AMD EPYC)."]}